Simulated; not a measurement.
{"formula": "Y6Cu5", "space_group": "Immm", "property": "electric field gradients and quadrupole couplings", "method": {"name": "r²SCAN", "program": "dft", "known_error": "In our tests on 74 crystals, 83 quadrupole couplings of various elements lay typically 10% from the measured ones, and within 25% four times in five, though small ones can be far off."}, "notes": ["The gradients are for atoms at rest. Vzz is the tensor's principal value of largest size. A coupling is the size of eQVzz/h, for the isotope's tabulated quadrupole moment Q (Stone, IAEA, INDC(NDS)-0833, 2021). A site's number counts its element's sites in the structure's order."], "caution": "Some of these results are doubtful; see the notes after them.", "values": {"sites": {"Y1": {"Vzz_1e21_V_per_m2": -3.83, "asymmetry": 1.0}, "Y2": {"Vzz_1e21_V_per_m2": 4.23, "asymmetry": 0.2}, "Cu1": {"Vzz_1e21_V_per_m2": 1.36, "asymmetry": 0.71, "Vzz_axis": "along c", "isotope": "63Cu", "quadrupole_coupling_size_MHz": 7.26, "highest_NQR_line_MHz": 3.92}, "Cu2": {"Vzz_1e21_V_per_m2": 0.52, "asymmetry": 0.09, "Vzz_axis": "along b", "isotope": "63Cu", "quadrupole_coupling_size_MHz": 2.78, "highest_NQR_line_MHz": 1.39}, "Cu3": {"Vzz_1e21_V_per_m2": -0.68, "asymmetry": 0.61, "Vzz_axis": "along c", "isotope": "63Cu", "quadrupole_coupling_size_MHz": 3.6, "highest_NQR_line_MHz": 1.91}}}, "structure": {"cell": {"a": 4.855, "b": 6.944, "c": 14.588}, "sites": [["Y", "4g", 0, 0.2481, 0], ["Y", "8l", 0, 0.2497, 0.3351], ["Cu", "2b", 0, 0.5, 0.5], ["Cu", "4i", 0, 0, 0.1703], ["Cu", "4j", 0.5, 0, 0.3263]], "relaxed_in": "r²SCAN", "starting_structure": "a calculated one from the Alexandria database"}, "ground_state": {"method": "r²SCAN", "program": "dft", "energy_above_hull_meV_per_atom": 71, "magnetic_order": "none"}, "notes_on_the_results": {"notes": ["At Cu3, a coarser mesh of k-points changes the gradient by 9%.", "By Löwdin's projections, Cu1's d orbitals hold 9.69 electrons, and dxy + dx²−y² − (dxz + dyz)/2 − dz² is −0.01, with z along the axis of Vzz; Cu2's d orbitals hold 9.69 electrons, and dxy + dx²−y² − (dxz + dyz)/2 − dz² is 0.00, with z along the axis of Vzz; Cu3's d orbitals hold 9.69 electrons, and dxy + dx²−y² − (dxz + dyz)/2 − dz² is 0.00, with z along the axis of Vzz. These counts move charge from anions to cations, so they compare only between sites with like neighbours, and to about 0.03 electron. A positive imbalance makes Vzz more positive, but uneven p orbitals, which aren't counted, often outweigh it.", "At Y1 and Y2, a coarser mesh of k-points may change the gradient by up to a quarter, or by 0.04 × 10²¹ V/m² where it is small.", "Where the asymmetry is near 1, Vzz's sign and axis say little."]}, "run_times": {"this_property": ["r²SCAN single point with electric field gradients (11 atoms, 960 k-points): 16 s on 16 vCPUs (AMD EPYC).", "r²SCAN single point with electric field gradients (11 atoms, 360 k-points): 19 s on 4 vCPUs (AMD EPYC).", "r²SCAN single point (11 atoms, 360 k-points): 28 s on 4 vCPUs (AMD EPYC).", "Together these used 7.4 vCPU-minutes."]}}